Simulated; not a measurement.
{"formula": "K2Hg2Br5", "space_group": "C2/m", "property": "plasma frequency and Fermi velocity", "method": {"name": "r²SCAN+rVV10", "program": "The DFT code and BoltzTraP2 26.3.1", "known_error": "In our tests on 28 metals, its plasma frequencies missed the measured ones by 13% in the median and were mostly too high, most of all in the magnets Fe and FeSn, at 1.7 and 2.6 times the measured."}, "notes": ["BoltzTraP2 interpolated the bands from 557 irreducible k-points. The sums over the Fermi surface are at 300 K, without spin–orbit coupling. The plasma frequency is Drude's, unscreened. All electrons are taken to have one mean free path λ, which isn't calculated. Correlations that make electrons heavier are left out."], "caution": "Some of these results are doubtful; see the notes after them.", "values": {"plasma_frequency_eV": 2.01, "rms_fermi_velocity_1e5_m_per_s": 8.48, "resistivity_times_mean_free_path_1e-16_ohm_m2": 103, "lowest_plasma_frequency_eV": 0.07, "highest_plasma_frequency_eV": 3.47, "resistivity_times_mean_free_path_along_best_axis_1e-16_ohm_m2": 34.6, "resistivity_times_mean_free_path_along_worst_axis_1e-16_ohm_m2": null}, "structure": {"cell": {"a": 14.918, "b": 5.623, "c": 8.201, "beta": 118.86}, "sites": [["K", "4i", 0.3877, 0, 0.7175], ["Hg", "4i", 0.1221, 0, 0.8305], ["Br", "2a", 0, 0, 0], ["Br", "4i", 0.142, 0, 0.5184], ["Br", "4i", 0.3617, 0, 0.1194]], "relaxed_in": "r²SCAN+rVV10", "starting_structure": "a calculated one from the Alexandria database"}, "ground_state": {"method": "r²SCAN+rVV10", "program": "dft", "energy_above_hull_meV_per_atom": 103, "magnetic_order": "none"}, "notes_on_the_results": {"notes": ["The plasma frequency is 3.47 eV along b, 0.22 along c and 0.07 normal to the bc plane, with a root mean square of 2.01. On their own k-mesh, these sums have 0.072 states per eV and atom at the Fermi level.", "The resistivity times λ is 34.6 × 10⁻¹⁶ Ω m² along b, 9000 at 2° from c and 79000 at 2° from the normal to the bc plane, with a harmonic mean of 103. A product of over 999 isn't given as a value, since it is only rough, and the k-mesh's noise can make it far too low.", "A plasma frequency under 0.2 eV may be mostly the k-mesh's noise.", "Its free electrons move almost only along one direction. Such a metal often opens a gap by a Peierls distortion, which needs a larger cell or less symmetry than the relaxation allows."]}, "run_times": {"this_property": ["r²SCAN+rVV10 single point with band energies, 5 runs (9 atoms, 147 k-points): from 8 s (bands at 86 k-points) to 31 s (bands at 320 k-points) on 16 vCPUs (Intel Xeon), summing to 1.9 min.", "BoltzTraP2, band interpolation and Boltzmann transport, 3 runs (9 atoms, 1 band): from 2 s (86 irreducible k-points) to 4 s (557 irreducible k-points) on 4 vCPUs (Intel Xeon), summing to 8 s.", "Together these used 31 vCPU-minutes."]}}